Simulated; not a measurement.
{"formula": "C7H5N5", "space_group": "P2_1/m", "property": "refractive index and optical absorption", "method": {"name": "r²SCAN+rVV10 by independent particles, moved to HSE06's gap, without excitons, local fields, phonons or spin–orbit coupling", "program": "dft", "known_error": "In our tests on three crystals of molecules or rare-gas atoms the refractive index was 6 to 9% too high, partly because their relaxed cells are denser than the measured ones."}, "notes": ["Local fields, which are strong in a molecule or a molecular ion, would lower the index most along its bonds, and can halve the birefringence.", "The onsets rest on HSE06's gap, which is too narrow in such crystals, and leave out excitons, which lower a real edge and so take back much of that error, or reverse it. In our two tests, that gap lay 0.3 and 0.4 eV above the measured edge of absorption.", "Coordinates of k are in the reciprocal axes of the conventional cell.", "The remaining notes are on the crystal's structure and ground state.", "In a crystal of molecules, the gap in r²SCAN+rVV10 was typically 35 to 45% narrower than by G₀W₀ in our tests."], "structure": {"cell": {"a": 6.898, "b": 6.096, "c": 8.152, "beta": 95.74}, "sites": [["C", "2e", 0.0002, 0.25, 0.1324], ["C", "2e", 0.4415, 0.25, 0.5701], ["C", "2e", 0.4332, 0.25, 0.8668], ["C", "2e", 0.544, 0.25, 0.7293], ["C", "2e", 0.7032, 0.25, 0.0447], ["C", "2e", 0.7459, 0.25, 0.7523], ["C", "2e", 0.8825, 0.25, 0.6241], ["H", "2e", 0.1328, 0.25, 0.2157], ["H", "2e", 0.2754, 0.25, 0.8462], ["H", "2e", 0.8056, 0.25, 0.5008], ["H", "4f", 0.0225, 0.6061, 0.3606], ["N", "2e", 0.0087, 0.25, 0.9703], ["N", "2e", 0.3468, 0.25, 0.4447], ["N", "2e", 0.509, 0.25, 0.0213], ["N", "2e", 0.8183, 0.25, 0.9127], ["N", "2e", 0.8204, 0.25, 0.1845]], "relaxed_in": "r²SCAN+rVV10", "starting_structure": "a measured one from the Crystallography Open Database"}, "values": {"refractive_index_at_long_wavelengths": 1.84, "electronic_permittivity": 3.38, "refractive_index_at_589_nm": 1.9, "refractive_index_at_589_nm_by_polarisation": {"along b": 1.51, "at 39° from a": 1.89, "at 45° from c": 2.23}, "birefringence_at_long_wavelengths": 0.638, "birefringence_at_589_nm": 0.725, "abbe_number": 18, "onset_of_direct_absorption_at_1_per_μm_eV": 4.48, "onset_above_band_gap_eV": 0.15, "onset_of_direct_absorption_at_10_per_μm_eV": 4.52, "direct_absorption_at_589_nm_per_μm": 0, "efficiency_of_an_ideal_solar_cell_0.5_μm_thick_by_direct_absorption_percent": 0.0}, "ground_state": {"method": "r²SCAN+rVV10", "program": "dft", "energy_above_hull_meV_per_atom": 272, "magnetic_order": "none"}, "notes_on_the_results": {"notes": ["Every transition is moved up by 0.78 eV, which makes the least direct gap 4.48 eV, as in HSE06. The band gap in HSE06 is 4.33 eV, and without phonons nothing is absorbed between the two.", "The transition across r²SCAN+rVV10's least direct gap, at a point near k = (0.36, 0, −0.47), is weak: its Kane energy 2|p|²/m is 0.61 eV, as a mean over polarisations. The first transition at that point whose mean Kane energy is 1 eV or more lies 0.49 eV higher. But absorption is strong just above that gap, so the transition across the least direct gap doesn't describe the edge.", "Some polarisation reaches 1 per μm at 4.48 eV, and at 4.64 eV all of them do, a spread of 0.16 eV. The first polarisation lies nearly perpendicular to the bc plane and the last along b, 90° apart.", "Up to 11 eV, the mean ε₂, smoothed by 0.1 eV, has peaks of 8.7 at 5.3 eV, 1.9 at 7.2 eV, 4.0 at 9.2 eV and 1.5 at 10.0 eV.", "The remaining notes are on the crystal's structure and ground state.", "Its volume ends 8% smaller than in the measured structure from which it began. The calculation leaves out thermal and zero-point expansion."]}, "run_times": {"this_property": ["HSE06 single point with band energies (34 atoms, 18 k-points, bands at 8 k-points): 14 s on 16 vCPUs (AMD EPYC).", "r²SCAN+rVV10 single point with independent-particle optics (34 atoms, 48 k-points, 12-point k-mesh for the optics, 141 bands, k·p interpolation between the k-points): 18 s on 16 vCPUs (AMD EPYC).", "r²SCAN+rVV10 single point with independent-particle optics (34 atoms, 48 k-points, 1 k-point for the optics, 52 empty bands): 21 s on 16 vCPUs (Intel Xeon).", "Together these used 14 vCPU-minutes."]}}